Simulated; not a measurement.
{"material": "amorphous Si₆₀B₄₀ oxide", "family": "silicate glasses and oxynitrides", "design": {"base": "Si", "second": "B", "second_percent": 40, "third": null, "third_percent": 0, "fourth": null, "fourth_percent": 0, "nitrogen": 0}, "nominal_atomic_percent": {"B": 14.29, "O": 64.29, "Si": 21.43}, "method": "One cell of this glass, which learned potentials quenched from the melt and DFT then relaxed. One cell's values scatter about the glass's. Springs kept the hot anions from pairing. So fast a quench leaves more disorder than a real glass has, and the composition may really crystallise or unmix. VASP then calculated the cells in r²SCAN+rVV10 at one k-point, without spin. A cell counts as relaxed if no force is over 0.15 eV/Å. A learned potential proposes how the ions follow a strain or a field, and directions in which it slides are pinned. That can leave one cell's modulus a fifth too high. The moduli are Voigt's averages, an upper bound. Neighbours are counted within 1.32 times the cation's usual distance to its three nearest anions, and their means are over the cations. The mean bond length averages each kind of bond's median. The formation energy is from the elements' crystals and molecules, whose runs had their own cutoff and k-meshes, with no correction. The electrons' responses are plain r²SCAN's. The spectrum is of independent electrons on a finer mesh, with the empty bands raised by HSE06's shift. Tauc's line is fitted where α is 30,000 to 200,000 per cm, and no gap is given where it ends well below the cells' lowest transitions. The index is at 633 nm, from ε∞ in a finite field, with that spectrum's dispersion.", "check_against_measurements": {"summary": "Against measurements on dense films and bulk glasses of oxides and oxynitrides, this method's mean error, and its root-mean-square error in a change, were: density 1% low and 5% (45 cases); Young's modulus 18% low and 21% (29 cases); index 1% high and 3% (34 cases); dielectric constant κ 3% low and 37% (76 cases); Tauc gap 13% low and 23% (31 cases, and 1 with no value). Over amorphous materials of all sorts, they were 1% high and 2% for 50 bond lengths, and 1% high and 13% for 53 coordination numbers. No formation energy or thermal conductivity was compared.", "properties": {"density": {"bar": "met", "least_change_taken_as_resolved": "12%"}, "Young's modulus": {"bar": "missed, with an error in a change of 21% (23% among films), against a bar of 11% and 64% for predicting no change", "least_change_taken_as_resolved": "26%"}, "refractive index": {"bar": "missed, with an error in a change of 4.1% among films, against a bar of 3.5% and 19% for predicting no change", "least_change_taken_as_resolved": "7%"}, "dielectric constant κ": {"bar": "missed, with an error in a change of 37% (45% among films), against a bar of 15% and 90% for predicting no change", "least_change_taken_as_resolved": "45%"}, "Tauc gap": {"bar": "missed, with an error in a change of 23%, against a bar of 9% and 39% for predicting no change", "least_change_taken_as_resolved": "26%"}, "mean bond length": {"bar": "missed, with an error in a change of 2.7% among films, against a bar of 2% and 22% for predicting no change", "least_change_taken_as_resolved": "4%"}, "mean coordination number": {"bar": "missed, with an error in a change of 13% (15% among films), against a bar of 10% and 69% for predicting no change", "least_change_taken_as_resolved": "17%"}}}, "atoms_in_the_cell": {"B": 14, "O": 63, "Si": 21}, "density_g_per_cm3": 2.137, "mean_coordination": 3.6, "mean_bond_length_angstrom": 1.534, "formation_energy_ev_per_atom": -2.804, "failures": ["It gave no elastic constants. They came out unstable, which this method's noise can cause."], "structure_from_the_learned_potential": {"cubic_cell_side_angstrom": 11.176, "positions_angstrom": {"B": [[8.034, 0.394, 3.982], [3.584, 1.65, 1.802], [7.09, 10.221, 7.794], [3.115, 6.117, 0.145], [11.161, 0.259, 2.953], [2.087, 10.678, 7.689], [9.104, 2.42, 9.055], [3.144, 8.45, 4.902], [7.882, 0.98, 10.698], [0.197, 2.581, 8.302], [2.504, 3.081, 5.48], [7.807, 7.03, 5.627], [1.085, 2.386, 2.167], [6.624, 10.014, 2.765]], "O": [[3.72, 7.693, 3.887], [6.988, 6.246, 6.412], [8.705, 10.607, 4.665], [2.51, 5.537, 1.232], [0.378, 0.642, 11.067], [3.962, 8.899, 5.906], [6.053, 3.691, 10.803], [9.208, 5.259, 10.943], [1.331, 3.678, 5.17], [1.15, 5.756, 3.605], [7.231, 9.423, 1.705], [1.534, 10.814, 6.445], [10.548, 9.378, 5.959], [11.095, 6.14, 1.335], [8.835, 0.213, 0.11], [6.69, 1.144, 0.163], [0.118, 1.598, 2.713], [3.107, 2.426, 4.469], [10.648, 5.802, 8.772], [10.845, 9.588, 10.778], [5.928, 7.201, 2.154], [11.114, 3.63, 7.463], [5.617, 9.426, 3.469], [2.254, 1.841, 1.744], [5.716, 2.255, 4.509], [6.745, 7.839, 10.854], [8.098, 6.259, 8.762], [0.794, 3.713, 2.01], [7.028, 0.077, 3.128], [3.923, 3.338, 9.208], [5.759, 5.052, 8.546], [0.509, 10.876, 4.072], [6.673, 2.887, 2.12], [8.864, 3.753, 8.879], [1.247, 10.545, 8.748], [1.985, 4.929, 8.351], [10.437, 10.668, 2.074], [8.087, 1.656, 9.531], [3.454, 10.658, 7.804], [3.08, 3.104, 6.72], [10.323, 1.853, 8.784], [8.978, 4.959, 2.379], [8.614, 7.269, 1.374], [8.351, 6.561, 4.467], [6.946, 9.895, 9.122], [4.275, 0.241, 5.38], [0.574, 5.908, 6.284], [4.178, 0.888, 2.79], [4.376, 2.215, 0.855], [5.887, 7.643, 8.393], [3.963, 8.82, 1.534], [10.127, 4.639, 4.68], [5.987, 10.32, 6.982], [4.597, 9.148, 10.155], [4.147, 5.508, 10.671], [1.796, 8.718, 4.879], [7.498, 4.124, 4.321], [8.351, 10.432, 7.288], [1.492, 2.335, 8.687], [8.279, 1.724, 4.085], [2.735, 7.372, 10.919], [8.097, 8.308, 5.991], [2.337, 9.992, 11.073]], "Si": [[5.969, 2.481, 0.715], [10.3, 10.891, 0.47], [4.359, 1.417, 4.311], [4.981, 4.409, 9.822], [4.779, 8.206, 2.779], [0.497, 5.146, 7.716], [1.002, 10.477, 10.328], [6.668, 6.28, 8.011], [0.778, 9.918, 5.332], [1.119, 5.295, 2.034], [9.213, 5.261, 9.338], [7.027, 2.722, 3.698], [9.496, 5.924, 1.199], [0.499, 5.025, 4.902], [7.135, 7.873, 1.239], [6.036, 8.651, 9.651], [8.951, 9.684, 5.967], [8.743, 5.065, 3.971], [2.646, 3.426, 8.249], [3.412, 8.813, 0.022], [4.435, 10.319, 6.535]]}}, "structure_relaxed_by_dft": {"cubic_cell_side_angstrom": 11.077, "positions_angstrom": {"B": [[8.015, 0.486, 3.992], [3.531, 1.603, 1.731], [7.089, 10.189, 7.797], [3.109, 6.059, 0.119], [11.049, 0.205, 2.945], [2.094, 10.608, 7.652], [8.978, 2.367, 8.922], [3.191, 8.307, 4.978], [7.741, 0.917, 10.563], [0.182, 2.51, 8.195], [2.441, 3.004, 5.369], [7.683, 7.086, 5.502], [1.055, 2.312, 2.137], [6.577, 9.926, 2.817]], "O": [[3.763, 7.521, 3.981], [6.83, 6.317, 6.266], [8.763, 10.693, 4.713], [2.539, 5.481, 1.226], [0.304, 0.62, 10.982], [4.005, 8.781, 5.975], [6.04, 3.671, 10.643], [9.034, 5.236, 10.811], [1.285, 3.63, 5.061], [1.098, 5.728, 3.54], [7.161, 9.356, 1.729], [1.533, 10.75, 6.409], [10.488, 9.252, 5.928], [11.034, 6.048, 1.209], [8.684, 0.152, 0.09], [6.552, 1.103, 0.135], [0.085, 1.553, 2.719], [3.018, 2.314, 4.364], [10.557, 5.744, 8.702], [10.727, 9.442, 10.708], [5.935, 7.091, 2.196], [11.025, 3.584, 7.373], [5.585, 9.308, 3.52], [2.193, 1.716, 1.696], [5.625, 2.261, 4.434], [6.69, 7.739, 10.787], [8.019, 6.227, 8.568], [0.807, 3.649, 1.971], [6.985, 0.076, 3.21], [3.928, 3.241, 9.076], [5.676, 5.034, 8.378], [0.58, 10.697, 4.006], [6.6, 2.903, 2.054], [8.756, 3.708, 8.762], [1.263, 10.394, 8.707], [1.992, 4.844, 8.293], [10.274, 10.537, 2.085], [7.956, 1.604, 9.4], [3.462, 10.638, 7.765], [3.032, 3.028, 6.605], [10.195, 1.787, 8.651], [8.937, 4.923, 2.346], [8.607, 7.252, 1.378], [8.275, 6.604, 4.369], [6.919, 9.844, 9.121], [4.265, 0.183, 5.291], [0.616, 5.871, 6.228], [4.174, 0.832, 2.691], [4.289, 2.261, 0.814], [5.799, 7.639, 8.336], [3.909, 8.656, 1.617], [9.983, 4.646, 4.695], [5.997, 10.322, 6.977], [4.575, 9.136, 10.168], [4.118, 5.45, 10.519], [1.846, 8.584, 4.94], [7.344, 4.198, 4.254], [8.362, 10.367, 7.309], [1.477, 2.244, 8.584], [8.212, 1.83, 4.016], [2.721, 7.318, 10.803], [7.961, 8.367, 5.859], [2.293, 9.923, 0.011]], "Si": [[5.888, 2.478, 0.663], [10.141, 10.742, 0.478], [4.311, 1.356, 4.22], [4.948, 4.361, 9.666], [4.77, 8.064, 2.842], [0.514, 5.094, 7.651], [0.973, 10.358, 10.277], [6.561, 6.288, 7.87], [0.819, 9.798, 5.311], [1.128, 5.228, 1.982], [9.093, 5.22, 9.208], [6.925, 2.776, 3.636], [9.429, 5.88, 1.147], [0.473, 4.994, 4.848], [7.105, 7.803, 1.263], [5.987, 8.606, 9.62], [8.918, 9.666, 5.945], [8.636, 5.085, 3.924], [2.633, 3.335, 8.143], [3.376, 8.748, 0.101], [4.455, 10.246, 6.518]]}}, "run_times": ["melt and quench on the learned potential PET-MAD-S 1.6 (with VASP's single points, to correct its pressure), 4 runs (98 atoms): 6,847 to 7,522 s each on 4 vCPUs (AMD EPYC).", "r²SCAN+rVV10 relaxation in VASP, 6 runs (98 atoms): 209 to 613 s each on 16 vCPUs (AMD EPYC, Intel Xeon).", "r²SCAN response to a field in VASP, 4 runs (98 atoms): 693 to 1,427 s each on 16 vCPUs (AMD EPYC, Intel Xeon).", "r²SCAN response to a field in VASP (again, by damped steps, as the Born charges had missed their sum rule), 3 runs (98 atoms): 842 to 2,381 s each on 16 vCPUs (AMD EPYC, Intel Xeon).", "r²SCAN+rVV10 force constants in VASP, 4 runs (98 atoms): 321 to 613 s each on 16 vCPUs (AMD EPYC, Intel Xeon).", "r²SCAN+rVV10 elastic constants in VASP, 5 runs (98 atoms): 634 to 818 s each on 16 vCPUs (AMD EPYC, Intel Xeon).", "HSE06 levels in VASP, 4 runs (98 atoms): 84 to 139 s each on 16 vCPUs (AMD EPYC, Intel Xeon).", "r²SCAN optical spectrum in VASP, 4 runs (98 atoms): 345 to 587 s each on 16 vCPUs (AMD EPYC, Intel Xeon).", "melt and quench on the learned potential PET-MAD-S 1.6, 2 runs (98 atoms): 8,345 to 8,552 s each on 4 vCPUs (AMD EPYC).", "r²SCAN+rVV10 elastic constants in VASP, with no result: 1,055 s on 16 vCPUs (AMD EPYC)."]}